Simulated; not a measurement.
{"formula": "Mo2P3", "space_group": "C2/m", "property": "electric field gradients and quadrupole couplings", "method": {"name": "r²SCAN", "program": "dft", "known_error": "In our tests on 74 crystals, 83 quadrupole couplings of various elements lay typically 10% from the measured ones, and within 25% four times in five, though small ones can be far off."}, "notes": ["The gradients are for atoms at rest. Vzz is the tensor's principal value of largest size. A coupling is the size of eQVzz/h, for the isotope's tabulated quadrupole moment Q (Stone, IAEA, INDC(NDS)-0833, 2021). A site's number counts its element's sites in the structure's order."], "caution": "Some of these results are doubtful; see the notes after them.", "values": {"sites": {"Mo1": {"Vzz_1e21_V_per_m2": 7.32, "asymmetry": 0.38, "Vzz_axis": "along b", "isotope": "95Mo", "quadrupole_coupling_size_MHz": 3.9, "highest_NQR_line_MHz": 1.14}, "Mo2": {"Vzz_1e21_V_per_m2": -10.5, "asymmetry": 0.58, "Vzz_axis": "at 53° to its shortest bond (to P)", "isotope": "95Mo", "quadrupole_coupling_size_MHz": 5.58, "highest_NQR_line_MHz": 1.58}, "P1": {"Vzz_1e21_V_per_m2": -5.2, "asymmetry": 0.02}, "P2": {"Vzz_1e21_V_per_m2": -3.99, "asymmetry": 0.18}, "P3": {"Vzz_1e21_V_per_m2": -3.3, "asymmetry": 0.94}}}, "structure": {"cell": {"a": 12.795, "b": 3.18, "c": 9.301, "beta": 124.77}, "sites": [["Mo", "4i", 0.1439, 0, 0.359], ["Mo", "4i", 0.2492, 0, 0.1319], ["P", "4i", 0.0912, 0, 0.8178], ["P", "4i", 0.3707, 0, 0.4572], ["P", "4i", 0.4022, 0, 0.8785]], "relaxed_in": "r²SCAN", "starting_structure": "a calculated one from the Alexandria database"}, "ground_state": {"method": "r²SCAN", "program": "dft", "energy_above_hull_meV_per_atom": 81, "magnetic_order": "none"}, "notes_on_the_results": {"notes": ["By Löwdin's projections, Mo1's d orbitals hold 5.39 electrons, and dxy + dx²−y² − (dxz + dyz)/2 − dz² is +0.13, with z along the axis of Vzz; Mo2's d orbitals hold 5.44 electrons, and dxy + dx²−y² − (dxz + dyz)/2 − dz² is −0.33, with z along the axis of Vzz. These counts move charge from anions to cations, so they compare only between sites with like neighbours, and to about 0.03 electron. A positive imbalance makes Vzz more positive, but uneven p orbitals, which aren't counted, often outweigh it.", "At P1, P2 and P3, a coarser mesh of k-points may change the gradient by up to a quarter, or by 0.04 × 10²¹ V/m² where it is small.", "Where the asymmetry is near 1, Vzz's sign and axis say little.", "The remaining notes are on the crystal's structure and ground state.", "Another structure of this formula, one from OQMD in space group P-6m2, lies 71 meV per atom below the crystal."]}, "run_times": {"this_property": ["r²SCAN single point with electric field gradients, 2 runs (10 atoms): 9 s (1,176 k-points) and 17 s (2,673 k-points) on 16 vCPUs (AMD EPYC).", "r²SCAN single point (10 atoms, 640 k-points): 13 s on 16 vCPUs (AMD EPYC).", "Together these used 10 vCPU-minutes."]}}